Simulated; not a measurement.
{"material": "amorphous SiO₂/largely crystalline HfO₂ with an oxide layer of 75% Sr and 25% Ba", "family": "dipole layers between amorphous silica and largely crystalline hafnia", "design": {"dopant": "Ba", "codopant": "Sr", "share": 75}, "added_cations_1e14_per_cm2": {"Ba": 1.81, "Sr": 5.44}, "method": "Learned potentials made this structure. NEP89 quenched the two films, and PET-MAD relaxed them, and then, with every mass set to 25 u, melted the middle of the stack at 5000 K, held it at 3200 K for 4.5 ps, cooled it to 1400 K in 9 ps and then to 100 K, and relaxed it. r²SCAN at 500 eV (PAW, Γ point, dipole correction) then relaxed it for up to 12 steps, towards 0.12 eV/Å. Atoms tagged 0 stayed where the potentials put them, and those tagged 2 moved as one body. The undoped stacks' and crystalline oxides' values were calculated beforehand in the DFT code, with the same PAW files. A threshold shift is the vacuum step of a blank, which is the same stack with a layer of HfO₂, less this stack's.", "check_against_measurements": "This method missed its check: for six elements, differences between mean shifts were 0.32 V off, where 0.25 was allowed and predicting no change gives 0.44. That supports a large change's direction, and not its size. The other quantities are unchecked. No measured shift was compared for Ba. Measured with Sr alone, in other stacks: the most negative of five caps of unknown dose (Kirsch et al., Applied Physics Letters, 2008), whose shifts were 0.25 to 0.6 V in size (Sivasubramani et al., VLSI Symposium 2007).", "limits": "There is no silicon channel, gate metal or fixed charge, and the layer was put at the interface by hand. The potentials have no explicit long-range electrostatics. PET-MAD's energies favour large dipoles more than r²SCAN's do, so it probably exaggerates differences between layers. The slab's free faces can set its gap. The melt's height is fixed by an assumed volume for each oxide, which the added thickness mostly repeats.", "note": "This is one small glass. Its step scatters from glass to glass by 0.6 to 1.2 V, depending on the layer, so only the mean of many is a prediction. A state's shares are as the DFT code divides it among the atoms, and another division would give other shares.", "zero_of_the_shifts": "The blank only adds HfO₂ to HfO₂, which should shift nothing, yet its vacuum step lies 0.26 ± 0.05 V from that of the stack with no layer, for an unknown cause. So the zero of these shifts is unsure by about that much, and those from the blank were mostly more negative than the measured ones.", "threshold_shift_of_all_cells_V": {"mean": -1.08, "standard_error": 0.088, "cells": 127, "mean_from_the_stack_with_no_layer": -0.823}, "r2SCAN": {"vacuum_step_hafnia_less_silica_eV": 1.125, "slab_gap_eV": 3.185, "highest_filled_state_shares": {"O": 0.95, "Si": 0.0, "Hf": 0.04, "Sr": 0.0, "Ba": 0.0}, "lowest_empty_state_shares": {"O": 0.67, "Si": 0.27, "Hf": 0.0, "Sr": 0.06, "Ba": 0.0}, "threshold_shift_V": -2.752, "largest_force_left_eV_per_angstrom": 0.07, "dopants": {"Ba": {"effective_coordination_number": 6.05, "oxygen_bond_angstrom": 2.768, "share_of_its_oxygens_on_Si": 0.85, "share_of_its_oxygens_on_Hf": 0.38}, "Sr": {"effective_coordination_number": 5.35, "oxygen_bond_angstrom": 2.525, "share_of_its_oxygens_on_Si": 0.76, "share_of_its_oxygens_on_Hf": 0.41}}, "Si_O_Si_bridges": 39, "oxygens_on_one_Si": 18, "O_O_bonds": 0}, "structure_from_the_learned_potentials": {"cell_angstrom": [10.5, 10.5, 29.0], "elements": "O O O Si O Si Si Si O O O O O O Si O Si Si O O O O O O Si O Si O O Si Si Si O Si O O O Si Si O O O O O O O O Si O O O Si O Si O O O O O O Si O Si O Si O Si O Si O Si O O O O O O O Hf O O O O O O Hf Hf Hf O Hf O Hf O O Hf O O O O O O O O O O Hf O O Hf O O O O Hf O Hf Hf O O O O Hf O Hf O O Hf O O O Hf Hf O O Hf Hf Hf Hf O Hf Hf O O Hf O Sr O O Sr O Sr Sr Ba Ba Sr O O O O Sr", "tags": "1010001111111110011110001100010101011111001110111010111000000010011100001121121121221222111112221212112112221122111122222121122111112122222122211111111111111111", "positions_angstrom": [[6.068, 7.659, 11.356], [4.009, 0.845, 5.645], [1.078, 3.52, 11.906], [4.506, 9.771, 5.76], [3.148, 3.468, 6.112], [2.521, 4.906, 6.709], [3.274, 5.172, 9.675], [9.449, 2.95, 9.142], [0.392, 0.978, 11.549], [2.004, 5.913, 12.835], [4.486, 3.223, 14.325], [3.249, 9.803, 14.35], [1.775, 5.211, 10.173], [9.956, 8.323, 12.562], [7.246, 10.436, 13.747], [4.399, 2.02, 8.005], [7.486, 9.611, 5.951], [4.082, 2.19, 9.751], [7.948, 1.35, 13.445], [2.694, 1.737, 10.47], [9.466, 4.013, 16.074], [7.993, 0.663, 5.81], [10.472, 0.589, 6.194], [8.596, 8.468, 5.537], [5.7, 9.263, 11.296], [6.589, 5.334, 10.252], [9.773, 7.464, 6.093], [3.448, 8.718, 5.049], [9.188, 4.302, 8.222], [1.294, 10.37, 17.813], [3.411, 1.947, 6.708], [10.208, 7.548, 11.181], [0.634, 7.739, 5.203], [1.136, 2.195, 10.914], [2.069, 1.305, 7.366], [1.637, 9.408, 19.081], [4.601, 7.981, 15.797], [9.765, 8.486, 14.182], [1.199, 5.159, 11.72], [5.642, 5.62, 14.327], [2.666, 6.396, 6.001], [0.243, 10.16, 8.59], [9.165, 8.378, 10.09], [4.093, 3.81, 9.962], [10.205, 5.945, 11.454], [9.349, 5.873, 6.02], [6.008, 9.748, 9.739], [1.88, 10.22, 15.032], [0.956, 7.954, 10.131], [8.902, 1.745, 8.088], [5.414, 1.792, 10.504], [9.834, 4.478, 6.734], [4.102, 6.34, 10.391], [5.222, 4.329, 15.25], [0.489, 2.696, 9.465], [1.863, 9.152, 6.889], [10.144, 7.732, 7.67], [6.03, 9.548, 5.178], [9.42, 3.087, 5.928], [0.948, 4.583, 6.883], [9.185, 1.55, 6.488], [3.348, 5.159, 8.066], [5.697, 6.634, 10.155], [7.209, 9.273, 7.514], [2.166, 7.961, 5.774], [4.287, 9.54, 11.882], [10.428, 8.59, 9.014], [6.913, 9.876, 12.224], [1.078, 0.036, 7.25], [4.611, 9.432, 7.358], [5.838, 8.989, 8.312], [5.655, 7.423, 8.701], [10.24, 10.012, 17.542], [9.585, 7.115, 15.008], [1.662, 4.33, 23.899], [6.696, 3.789, 15.783], [6.54, 9.364, 17.335], [4.101, 0.821, 23.949], [9.756, 8.917, 19.226], [8.404, 5.77, 17.631], [1.697, 2.583, 21.942], [8.764, 2.159, 18.038], [1.661, 0.83, 23.895], [6.914, 7.824, 23.9], [0.251, 0.993, 20.356], [5.539, 4.324, 22.426], [0.29, 4.326, 22.423], [8.207, 6.073, 23.523], [3.357, 3.263, 18.919], [7.753, 1.968, 19.768], [8.125, 4.112, 19.64], [4.335, 5.098, 18.661], [4.327, 4.675, 16.602], [4.104, 4.323, 23.95], [5.538, 0.822, 22.427], [9.351, 0.826, 23.951], [6.296, 2.658, 18.49], [1.699, 9.574, 21.941], [5.959, 10.448, 14.686], [9.354, 4.325, 23.949], [1.526, 1.271, 14.864], [3.022, 6.444, 19.255], [9.67, 2.578, 22.133], [5.517, 4.705, 20.288], [0.694, 4.225, 20.191], [8.205, 9.572, 23.525], [9.675, 9.578, 22.136], [4.422, 2.572, 22.136], [6.534, 9.366, 19.342], [1.185, 5.109, 17.52], [6.949, 6.075, 21.94], [9.673, 6.075, 22.13], [5.191, 8.15, 20.331], [7.872, 3.82, 17.399], [4.412, 9.9, 18.553], [1.114, 6.066, 19.374], [8.204, 2.575, 23.526], [4.423, 9.572, 22.133], [6.95, 9.569, 21.942], [6.913, 4.327, 23.896], [1.663, 7.823, 23.893], [4.568, 1.605, 18.721], [1.7, 6.071, 21.937], [10.098, 5.878, 16.594], [0.306, 7.681, 20.412], [4.424, 6.072, 22.133], [0.288, 0.828, 22.426], [5.948, 0.785, 20.186], [3.172, 0.917, 20.226], [6.014, 6.074, 18.218], [3.33, 9.424, 20.166], [1.559, 2.351, 19.862], [9.355, 7.823, 23.946], [8.294, 10.442, 19.56], [0.29, 7.824, 22.421], [5.542, 7.822, 22.426], [2.954, 6.072, 23.522], [2.953, 2.574, 23.524], [4.103, 7.822, 23.95], [7.22, 5.859, 19.784], [2.955, 9.571, 23.524], [6.947, 2.573, 21.943], [6.91, 0.823, 23.896], [4.777, 9.813, 16.307], [4.278, 1.34, 16.817], [3.841, 7.418, 13.506], [2.252, 9.844, 16.603], [8.39, 9.383, 14.384], [6.766, 7.14, 16.127], [7.986, 7.846, 19.546], [3.918, 1.182, 13.035], [8.711, 0.447, 10.981], [7.153, 3.954, 12.734], [9.51, 1.34, 15.691], [6.522, 3.483, 8.898], [10.428, 7.296, 18.056], [8.426, 2.874, 10.349], [1.494, 1.474, 17.962], [0.54, 9.338, 14.673], [2.513, 3.063, 16.234]]}, "structure_after_r2SCAN": {"cell_angstrom": [10.5, 10.5, 29.0], "elements": "O O O Si O Si Si Si O O O O O O Si O Si Si O O O O O O Si O Si O O Si Si Si O Si O O O Si Si O O O O O O O O Si O O O Si O Si O O O O O O Si O Si O Si O Si O Si O Si O O O O O O O Hf O O O O O O Hf Hf Hf O Hf O Hf O O Hf O O O O O O O O O O Hf O O Hf O O O O Hf O Hf Hf O O O O Hf O Hf O O Hf O O O Hf Hf O O Hf Hf Hf Hf O Hf Hf O O Hf O Sr O O Sr O Sr Sr Ba Ba Sr O O O O Sr", "tags": "1010001111111110011110001100010101011111001110111010111000000010011100001121121121221222111112221212112112221122111122222121122111112122222122211111111111111111", "positions_angstrom": [[6.048, 7.739, 11.324], [4.009, 0.845, 5.645], [0.935, 3.555, 11.835], [4.506, 9.771, 5.76], [3.148, 3.468, 6.112], [2.521, 4.906, 6.709], [3.264, 5.176, 9.682], [9.449, 2.954, 9.128], [0.282, 0.993, 11.44], [1.765, 5.984, 12.799], [4.099, 3.42, 13.982], [3.106, 9.827, 14.049], [1.752, 5.256, 10.148], [9.625, 8.379, 12.399], [7.097, 10.616, 13.64], [4.399, 2.02, 8.005], [7.486, 9.611, 5.951], [4.03, 2.181, 9.736], [7.844, 1.493, 13.296], [2.626, 1.762, 10.443], [9.041, 4.235, 15.46], [7.993, 0.663, 5.81], [10.472, 0.589, 6.194], [8.596, 8.468, 5.537], [5.614, 9.324, 11.212], [6.644, 5.401, 10.258], [9.773, 7.464, 6.093], [3.448, 8.718, 5.049], [9.188, 4.302, 8.222], [1.112, 10.468, 17.453], [3.411, 1.947, 6.708], [10.018, 7.55, 11.096], [0.634, 7.739, 5.203], [1.066, 2.211, 10.866], [2.069, 1.305, 7.366], [1.433, 9.512, 18.72], [4.485, 8.037, 15.486], [9.536, 8.611, 14.015], [1.065, 5.191, 11.648], [5.55, 5.724, 13.995], [2.666, 6.396, 6.001], [0.243, 10.16, 8.59], [9.037, 8.367, 9.953], [4.059, 3.802, 9.963], [10.05, 5.942, 11.347], [9.349, 5.873, 6.02], [6.031, 9.798, 9.684], [1.732, 10.277, 14.691], [0.84, 7.977, 10.159], [8.902, 1.745, 8.088], [5.336, 1.74, 10.491], [9.834, 4.478, 6.734], [4.11, 6.329, 10.402], [4.975, 4.452, 14.85], [0.501, 2.732, 9.389], [1.863, 9.152, 6.889], [10.144, 7.732, 7.67], [6.03, 9.548, 5.178], [9.42, 3.087, 5.928], [0.948, 4.583, 6.883], [9.185, 1.55, 6.488], [3.348, 5.159, 8.066], [5.708, 6.66, 10.171], [7.209, 9.273, 7.514], [2.166, 7.961, 5.774], [4.143, 9.547, 11.642], [10.372, 8.612, 8.999], [6.762, 10.003, 12.15], [1.078, 0.036, 7.25], [4.611, 9.432, 7.358], [5.838, 8.989, 8.312], [5.655, 7.423, 8.701], [10.062, 10.123, 17.147], [9.272, 7.222, 14.762], [1.47, 4.426, 23.485], [6.386, 3.758, 15.377], [6.348, 9.439, 16.998], [3.908, 0.916, 23.535], [9.567, 8.99, 18.802], [8.404, 5.767, 17.455], [1.505, 2.679, 21.528], [8.512, 2.371, 17.62], [1.468, 0.925, 23.481], [6.721, 7.92, 23.486], [0.05, 1.121, 19.935], [5.346, 4.42, 22.012], [0.098, 4.422, 22.009], [8.014, 6.169, 23.109], [3.166, 3.371, 18.506], [7.556, 2.076, 19.392], [7.932, 4.15, 19.398], [4.162, 5.147, 18.245], [4.082, 4.85, 16.188], [3.911, 4.418, 23.536], [5.346, 0.918, 22.013], [9.159, 0.921, 23.537], [6.062, 2.783, 18.135], [1.507, 9.67, 21.527], [5.759, 10.653, 14.486], [9.162, 4.42, 23.535], [1.41, 1.326, 14.495], [2.855, 6.525, 18.788], [9.477, 2.673, 21.719], [5.318, 4.849, 19.889], [0.502, 4.34, 19.793], [8.012, 9.668, 23.111], [9.482, 9.674, 21.722], [4.229, 2.668, 21.722], [6.358, 9.47, 18.999], [0.976, 5.087, 17.136], [6.756, 6.171, 21.526], [9.48, 6.171, 21.716], [5.011, 8.218, 19.913], [7.516, 3.98, 17.023], [4.217, 10.001, 18.19], [0.951, 6.164, 18.967], [8.011, 2.67, 23.112], [4.231, 9.667, 21.719], [6.757, 9.665, 21.528], [6.721, 4.422, 23.482], [1.47, 7.919, 23.479], [4.366, 1.7, 18.338], [1.507, 6.167, 21.523], [9.932, 5.917, 16.251], [0.091, 7.753, 19.993], [4.231, 6.168, 21.719], [0.095, 0.924, 22.012], [5.754, 0.885, 19.797], [2.967, 1.028, 19.823], [6.035, 5.743, 17.689], [3.118, 9.545, 19.802], [1.351, 2.481, 19.458], [9.162, 7.918, 23.532], [8.119, 10.548, 19.146], [0.098, 7.92, 22.007], [5.349, 7.918, 22.012], [2.762, 6.168, 23.108], [2.761, 2.67, 23.11], [3.911, 7.918, 23.536], [7.091, 5.896, 19.42], [2.762, 9.667, 23.11], [6.754, 2.669, 21.529], [6.718, 0.919, 23.482], [4.545, 9.87, 16.032], [4.072, 1.431, 16.442], [3.705, 7.458, 13.261], [2.091, 9.91, 16.272], [8.223, 9.564, 14.286], [6.652, 7.271, 15.84], [7.788, 7.92, 19.085], [3.952, 1.262, 12.889], [8.594, 0.469, 10.92], [7.635, 4.238, 12.992], [9.458, 1.54, 15.433], [6.499, 3.484, 9.055], [10.335, 7.418, 17.601], [8.451, 2.884, 10.348], [1.302, 1.575, 17.556], [0.388, 9.386, 14.377], [2.347, 3.172, 15.83]]}, "run_times": ["melt and quench of 2 cells with the learned potential PET-MAD, 64 runs (160 atoms): 2,636 to 7,212 s each on 4 vCPUs (AMD EPYC, Intel Xeon).", "r²SCAN relaxation, 127 runs (160 atoms): 93 to 1,221 s each on 16 vCPUs (AMD EPYC, Intel Xeon).", "HSE06 single point, 4 runs (160 atoms): 686 to 1,504 s each on 16 vCPUs (AMD EPYC, Intel Xeon)."]}